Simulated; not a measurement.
{"formula": "Pb3Te2Cl2", "space_group": "C2/m", "property": "refractive index and optical absorption", "method": {"name": "r²SCAN+rVV10 by independent particles, moved to HSE06's gap, without excitons, local fields, phonons or spin–orbit coupling", "program": "dft", "known_error": "In our test on PbTe, whose gap spin–orbit coupling nearly closes, this method falsely made it a solar cell of 28% efficiency."}, "notes": ["If p, d or f levels of Pb and Te form a band edge, spin–orbit coupling mixes them, which can brighten a weak or forbidden transition, though not one that parity forbids, and can shrink the spread between polarisations.", "The onsets share the error of HSE06's gap. In our tests on ten halides of Tl or Pb, HSE06 without spin–orbit coupling missed the measured gap by 0.3 eV on average, either way.", "In our tests on five halides of Tl or Pb, HSE06's gap with the coupling was 0.4 to 1.0 eV narrower than the measured one.", "Coordinates of k are in the reciprocal axes of the conventional cell.", "The remaining notes are on the crystal's structure and ground state.", "Without spin–orbit coupling, the gap in r²SCAN+rVV10 of a compound of Pb, Bi or Po can be far wider than the real one, as it is in PbTe and Bi₂Te₃.", "With spin–orbit coupling a gap in r²SCAN+rVV10 is usually too narrow, so it needn't be nearer the real one than the gap without."], "caution": "Some of these results are doubtful; see the notes after them.", "values": {"refractive_index_at_long_wavelengths": 3.07, "electronic_permittivity": 9.55, "refractive_index_at_589_nm": 4.03, "refractive_index_at_589_nm_by_polarisation": {"at 32° from c": 2.96, "at 16° from a": 4.12, "along b": 5.03}, "birefringence_at_long_wavelengths": 0.708, "birefringence_at_589_nm": 2.072, "abbe_number": null, "onset_of_direct_absorption_at_1_per_μm_eV": 1.82, "onset_above_band_gap_eV": 0.26, "onset_of_direct_absorption_at_10_per_μm_eV": 2.22, "direct_absorption_at_589_nm_per_μm": 4.2, "efficiency_of_an_ideal_solar_cell_0.5_μm_thick_by_direct_absorption_percent": 24.5}, "structure": {"cell": {"a": 14.883, "b": 4.523, "c": 7.605, "beta": 106.63}, "sites": [["Pb", "2a", 0, 0, 0], ["Pb", "4i", 0.244, 0, 0.7632], ["Te", "4i", 0.3879, 0, 0.1572], ["Cl", "4i", 0.1448, 0, 0.3456]], "relaxed_in": "r²SCAN+rVV10", "starting_structure": "a calculated one from the Alexandria database"}, "ground_state": {"method": "r²SCAN+rVV10", "program": "dft", "energy_above_hull_meV_per_atom": 78, "magnetic_order": "none"}, "notes_on_the_results": {"notes": ["Spin–orbit coupling takes much of HSE06's gap, so this spectrum, which lacks it, may be far from the real one.", "Every transition is moved up by 0.21 eV, which makes the least direct gap 1.56 eV, as in HSE06. That is also its band gap.", "The transition across r²SCAN+rVV10's least direct gap, at the zone-boundary point k = (1, 0, 0), is weak: its Kane energy 2|p|²/m is 0.85 eV, as a mean over polarisations. The first transition at that point whose mean Kane energy is 1 eV or more lies 0.63 eV higher.", "Some polarisation reaches 1 per μm at 1.61 eV, and at 2.42 eV all of them do, a spread of 0.81 eV. The first polarisation lies at 19° from a and the last at 35° from c, 89° apart.", "Up to 9 eV, the mean ε₂, smoothed by 0.1 eV, has a peak of 18 at 3.1 eV.", "Light of 589 nm lies above the direct gap, so the index there is the real part of a complex one, which we haven't tested and which can change fast with the wavelength. The mean index rises by 0.6933 from 656 to 486 nm, for an Abbe number of 4.4, which doesn't count, since the crystal absorbs at or near those wavelengths.", "The mean indices, the absorption, its onsets and the efficiency are from n and k averaged over the three principal polarisations, whose permittivities are the eigenvalues of the complex tensor. The electronic permittivity is the mean of those eigenvalues in the static limit, and so needn't be the mean index squared. At 589 nm the three polarisations have indices of 2.96, 4.12 and 5.03, and coefficients 4πk/λ of 0.16, 4.8 and 7.6 per μm. The onsets that are given for single polarisations are for linear ones, which needn't be these. Where the polarisations differ much, a real film or powder can be far from their mean, depending on its grains' size and orientation.", "Sunlight (AM1.5G) offers 26.9 mA/cm² above the band gap of 1.56 eV, of which a film 500 nm thick on a mirror, with no reflection at its front, absorbs 21.2. With only the radiative loss of a perfect absorber with that gap, a film's efficiency would be 24.5%.", "Spin–orbit coupling, which is left out, narrows the least direct gap by 0.72 eV, and may move the onsets by as much. The absorption at 589 nm could then be much stronger. A solar cell's efficiency could be far from this one."]}, "run_times": {"this_property": ["HSE06 single point with band energies (7 atoms, 72 k-points, bands at 4 k-points): 29 s on 16 vCPUs (Intel Xeon).", "r²SCAN+rVV10 single point with independent-particle optics (7 atoms, 72 k-points, 36-point k-mesh for the optics, 87 bands, k·p interpolation between the k-points): 59 s on 4 vCPUs (Intel Xeon).", "r²SCAN+rVV10 single point with independent-particle optics (7 atoms, 72 k-points, 1 k-point for the optics, 13 empty bands): 31 s on 4 vCPUs (Intel Xeon).", "Together these used 14 vCPU-minutes."]}}